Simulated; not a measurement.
{"formula": "TlLuSe2", "space_group": "R-3m", "property": "band gap under pressure", "method": {"name": "r²SCAN+rVV10, from cells of slightly less and more volume with the shape and atoms relaxed, at 0 K", "program": "dft", "known_error": "In our tests of r²SCAN on nine mostly stiff crystals without moments, the gap's dE/d ln V was on average 1.0 eV from the measured one and its dE/dP 7 meV per GPa, though a soft crystal's error per GPa can be many times that."}, "notes": ["The slopes leave out spin–orbit coupling, which can change them.", "The remaining notes are on the crystal's structure and ground state.", "The gap in r²SCAN+rVV10 is typically 20 to 30% too narrow, by our tests.", "With spin–orbit coupling a gap in r²SCAN+rVV10 is usually too narrow, so it needn't be nearer the real one than the gap without."], "caution": "Some of these results are doubtful; see the notes after them.", "values": {"gap_slope_with_pressure_meV_per_GPa": -34.5, "gap_slope_with_log_volume_eV": 1.66, "least_direct_gap_slope_with_log_volume_eV": 0.05, "hydrostatic_bulk_modulus_GPa": 48.1}, "structure": {"cell": {"a": 4.051, "c": 23.132}, "sites": [["Tl", "3a", 0, 0, 0], ["Lu", "3b", 0, 0, 0.5], ["Se", "6c", 0, 0, 0.234]], "relaxed_in": "r²SCAN+rVV10", "starting_structure": "a calculated one from the Materials Project"}, "ground_state": {"method": "r²SCAN+rVV10", "program": "dft", "energy_above_hull_meV_per_atom": 0, "band_gap_eV": 1.2, "band_gap_with_spin_orbit_eV": 1.02, "magnetic_order": "none"}, "notes_on_the_results": {"notes": ["With 2% less and more volume (steps of 0.02 in ln V), and the shape and atoms relaxed, the pressure changes by +1.00 and −0.92 GPa, which is a bulk modulus of 48.1 GPa. Each 1% of volume changes a by 0.35% and c by 0.30%.", "The r²SCAN+rVV10 gap changes by −35 meV when squeezed and by +31 meV when stretched, so dE/d ln V is 1.66 eV and dE/dP is −34.5 meV per GPa.", "The least direct gap changes by −4 meV when squeezed and by −2 meV when stretched, so its dE/d ln V is 0.05 eV and its dE/dP is −1.0 meV per GPa. The two sides differ, so that slope is rough.", "A slope of under 1 eV in the volume is within the method's error, so even its sign is unsure."]}, "run_times": {"this_property": ["r²SCAN+rVV10 relaxation in a fixed cell, 5 runs (4 atoms, 392 k-points): from 9 s (1 step) to 24 s (3 steps) on 4 vCPUs (AMD EPYC), summing to 75 s.", "r²SCAN+rVV10 single point with band energies, 3 runs (4 atoms, 100 k-points, bands at 39 k-points): 6 to 9 s each on 4 vCPUs (AMD EPYC), summing to 21 s.", "Together these used 6.4 vCPU-minutes."]}}